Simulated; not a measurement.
{"formula": "In3Te2Se2", "space_group": "C2/m", "property": "electric field gradients and quadrupole couplings", "method": {"name": "r²SCAN+rVV10", "program": "dft", "known_error": "In our tests on 74 crystals, 83 quadrupole couplings of various elements lay typically 10% from the measured ones, and within 25% four times in five, though small ones can be far off."}, "notes": ["The gradients are for atoms at rest. Vzz is the tensor's principal value of largest size. A coupling is the size of eQVzz/h, for the isotope's tabulated quadrupole moment Q (Stone, IAEA, INDC(NDS)-0833, 2021). A site's number counts its element's sites in the structure's order.", "Spin–orbit coupling is left out, which can move the gradients at and beside In and Te. In our tests it moved some heavy elements' by next to nothing, and Bi's in Bi₂Se₃ by over half."], "caution": "Some of these results are doubtful; see the notes after them.", "structure": {"cell": {"a": 13.467, "b": 4.095, "c": 7.117, "beta": 97.86}, "sites": [["In", "2a", 0, 0, 0], ["In", "4i", 0.2607, 0, 0.758], ["Te", "4i", 0.1176, 0, 0.386], ["Se", "4i", 0.3695, 0, 0.1149]], "relaxed_in": "r²SCAN+rVV10", "starting_structure": "a calculated one from the Alexandria database"}, "values": {"sites": {"In1": {"Vzz_1e21_V_per_m2": -4.45, "asymmetry": 0.31, "Vzz_axis": "towards a neighbouring Te", "isotope": "115In", "quadrupole_coupling_size_MHz": 83.0, "highest_NQR_line_MHz": 13.7}, "In2": {"Vzz_1e21_V_per_m2": 1.84, "asymmetry": 0.94, "Vzz_axis": "at 47° to its shortest bond (to Se)", "isotope": "115In", "quadrupole_coupling_size_MHz": 34.4, "highest_NQR_line_MHz": 5.29}, "Te": {"Vzz_1e21_V_per_m2": 13.9, "asymmetry": 0.47}, "Se": {"Vzz_1e21_V_per_m2": -7.61, "asymmetry": 0.67}}}, "ground_state": {"method": "r²SCAN+rVV10", "program": "dft", "energy_above_hull_meV_per_atom": 34, "magnetic_order": "none"}, "notes_on_the_results": {"notes": ["By Löwdin's projections, In1's p orbital along the axis of Vzz holds 0.55 electrons, and the two across it 0.48 each on average; In2's p orbital along the axis of Vzz holds 0.55 electrons, and the two across it 0.55 each on average. These counts move charge from anions to cations, so they compare only between sites with like neighbours, and to about 0.03 electron. In our tests an imbalance of under 0.2 electron followed the gradient poorly.", "At Te and Se, a coarser mesh of k-points may change the gradient by up to a quarter, or by 0.04 × 10²¹ V/m² where it is small.", "Where the asymmetry is near 1, Vzz's sign and axis say little."]}, "run_times": {"this_property": ["r²SCAN+rVV10 single point with electric field gradients, 2 runs (7 atoms): 20 s (1,024 k-points) and 30 s (2,000 k-points) on 16 vCPUs (AMD EPYC).", "r²SCAN+rVV10 single point (7 atoms, 432 k-points): 15 s on 16 vCPUs (AMD EPYC).", "Together these used 17 vCPU-minutes."]}}